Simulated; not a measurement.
{"formula": "Cs3CdBr5", "space_group": "I4/mcm", "property": "large polarons", "method": {"name": "r²SCAN+rVV10, by Fröhlich's model and Feynman's solution of it, from the band masses, the Born charges and the vibrations at Γ, with the response to a field in r²SCAN", "program": "dft", "known_error": "In our tests on six simple semiconductors and halides, the electrons' coupling lay within 20% of the value that follows from measurements in five (listed by Devreese, arXiv:cond-mat/0004497) and was half of it in CuCl (whose measured phonon we took from memory), and holes, edges of d or f bands and compounds of Pb, Bi or Po weren't tested."}, "notes": ["Spin–orbit coupling is left out. Where an edge is made of the levels of Br, other than s levels, it can change that carrier's mass severalfold, and the other values change with the mass.", "Masses are in electron masses, at the polar phonons' energy from each band edge, and α is the Fröhlich coupling. The model leaves out short-range forces, which can trap a carrier whatever its α.", "Here k is in the reciprocal vectors of the cell that is given.", "The remaining notes are on the crystal's structure and ground state.", "The gap of a halide in r²SCAN+rVV10 is typically 25 to 35% too narrow, by our tests."], "caution": "Some of these results are doubtful; see the notes after them.", "structure": {"cell": {"a": 9.419, "c": 15.826}, "sites": [["Cs", "4a", 0, 0, 0.25], ["Cs", "8h", 0.1526, 0.6526, 0], ["Cd", "4b", 0, 0.5, 0.25], ["Br", "4c", 0, 0, 0], ["Br", "16l", 0.155, 0.655, 0.3489]], "relaxed_in": "r²SCAN+rVV10", "starting_structure": "a measured one from the Crystallography Open Database"}, "values": {"electron_frohlich_coupling": null, "electron_polaron_binding_meV": null, "electron_polaron_mass_m_e": null, "hole_frohlich_coupling": null, "hole_polaron_binding_meV": null, "hole_polaron_mass_m_e": null, "mean_longitudinal_polar_phonon_meV": null}, "ground_state": {"method": "r²SCAN+rVV10", "program": "dft", "energy_above_hull_meV_per_atom": 12, "magnetic_order": "none"}, "notes_on_the_results": {"notes": ["A polar vibration is so soft that the coupling depends on small errors in the forces. The lowest polar one lies at 32 cm⁻¹, and its kinetic energy is 64% Br and 33% Cs. Adding (2.5 meV)² to the square of each vibration's energy changes the coupling by more than our limit of 8%.", "ε∞ is 2.90 and ε₀ is 6.61, and 1/ε∞ − 1/ε₀, as a mean over directions, is 0.192. The longitudinal polar modes that screen most lie between 6 and 25 meV. One mean stands for them only roughly. Of all this, only ε∞ counts as a value.", "Electrons, at Γ: the conductivity mass is 0.47, and α uses ⟨√m⟩² = 0.47. Summed over the polar modes, α is 4.54, and with a mean phonon of 12 meV the length √(ħ/2mω) is 25.8 Å. The polaron is bound by 58.7 meV, and its mass is 1.5. None of these numbers for the electrons counts as a value, since they rest on that soft vibration.", "Holes, at the zone-boundary point k = (0.5, 0.5, 0): the conductivity mass is 3.4, and α uses ⟨√m⟩² = 5.0, over 2 bands. Summed over the polar modes, α is 15.16, and with a mean phonon of 12 meV the length √(ħ/2mω) is 8.0 Å. The polaron is bound by 324 meV, and its mass is 14000. With the band's anisotropy, the coupling is taken to add to the polaron's mass as α = 21.83 would in a round band. The bands' mixing, which is left out, would make the polaron heavier. By direction and band, the masses run from about 1.1 to 26 or more, so one mass stands for them only roughly. The polaron's binding and mass are unsure, since so strongly coupled a carrier may well trap itself and hop, which a large polaron's model doesn't describe. None of these numbers for the holes counts as a value, since they rest on that soft vibration, and since in r²SCAN+rVV10 another valley at a point near the zone-boundary point k = (0, 0, 1), or a flat stretch of the band, lies within 0.05 eV of their edge, and the model leaves that out."]}, "run_times": {"this_property": ["r²SCAN+rVV10 finite-difference Γ-point phonons with their ground state (18 atoms, 16 k-points): 32 s on 16 vCPUs (AMD EPYC).", "r²SCAN DFPT permittivity and Born charges with their ground state (18 atoms, 16 k-points, further k-points of its own for the field's response): 12 s on 16 vCPUs (AMD EPYC).", "r²SCAN+rVV10 single point with band energies, 4 runs (18 atoms, 16 k-points): from 11 s (bands at 17 k-points) to 16 s (bands at 49 k-points) on 16 vCPUs (AMD EPYC), summing to 54 s.", "Together these used 26 vCPU-minutes."]}}